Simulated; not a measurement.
{"formula": "Y3Sc2Al3O12", "space_group": "Ia-3d", "property": "the band gap in LAK, TASK, mTASK or HLE17, semilocal stand-ins for a hybrid", "method": {"name": "a meta-GGA made for gaps, starting from the crystal as relaxed in r²SCAN", "program": "VASP 6.6.1", "settings": {"functional": "LAK"}, "run_in": "LAK", "in_general": "Each meta-GGA is self-consistent on the ground state's structure and magnetic order, without spin–orbit coupling. Against measured gaps, our mean signed errors for s–p semiconductors and for insulators over 4.5 eV were: TASK +0.1 and −0.5 eV, mTASK +0.4 and +0.5, LAK −0.2 and −2.4, HLE17 −0.3 and −1.7, and r²SCAN −0.6 and −2.5. All were low for oxides with empty d shells, and TASK averaged −0.7 in oxides and fluorides. VASP gives the levels, and our own scripts find the band edges. Any check in GPAW calls Libxc through a wrapper of our own for LAK and HLE17, and makes some of its PAW files afresh."}, "structure": {"cell": {"a": 12.333}, "sites": [["Y", "24c", 0.125, 0, 0.25], ["Sc", "16a", 0, 0, 0], ["Al", "24d", 0.375, 0, 0.25], ["O", "96h", 0.0315, 0.0568, 0.6568]], "relaxed_in": "r²SCAN", "starting_structure": "a calculated one from the Materials Project"}, "values": {"band_gap_in_LAK_in_eV": 5.11, "excess_of_the_least_direct_gap_over_the_band_gap_in_LAK_in_eV": 0}, "notes_on_the_results": {"notes": ["Band gap in LAK, by VASP, on the structure that r²SCAN gave: 5.11 eV, direct, at Γ.", "Band gap in r²SCAN itself, by our DFT code in the ground state: 4.96 eV, direct, at Γ."]}, "run_times": {"this_calculation": ["VASP, LAK ground state and band-edge search (80 atoms, 3×3×3 k-mesh): 53 min on 16 vCPUs (Intel Xeon)."]}}